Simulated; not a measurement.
{"formula": "In2W3O12", "space_group": "Pbcn", "property": "band gap", "method": {"name": "HSE06, without phonons or spin–orbit coupling, but for the values that name the coupling", "program": "dft"}, "notes": ["HSE06's band edges were sought on its k-mesh, at points where the ground state's bands lie at or near their edges, and where its own levels pointed to a narrower gap. So a place that symmetry doesn't fix is usually taken from those bands, and is only rough.", "The change that spin–orbit coupling makes to the gap is from HSE06 made self-consistent with it.", "Coordinates of k are in the reciprocal axes of the conventional cell."], "structure": {"cell": {"a": 13.412, "b": 9.7, "c": 9.796}, "sites": [["In", "8d", 0.1191, 0.2508, 0.0362], ["W", "4c", 0, 0.5243, 0.25], ["W", "8d", 0.1453, 0.1012, 0.3791], ["O", "8d", 0.0282, 0.175, 0.4184], ["O", "8d", 0.0574, 0.3718, 0.876], ["O", "8d", 0.0924, 0.4181, 0.1742], ["O", "8d", 0.1402, 0.0798, 0.9039], ["O", "8d", 0.1736, 0.1334, 0.2049], ["O", "8d", 0.2372, 0.1749, 0.4866]], "relaxed_in": "r²SCAN", "starting_structure": "a calculated one from the Materials Project"}, "values": {"band_gap_eV": 6.15, "gap_type": "indirect, but nearly direct", "valence_top_at": "Γ", "conduction_bottom_at": "near k = (0, 0.42, 0)", "least_direct_gap_eV": 6.18, "least_direct_gap_at": "Γ", "band_gap_with_spin_orbit_eV": 6.12, "least_direct_gap_with_spin_orbit_eV": 6.15}, "ground_state": {"method": "r²SCAN", "program": "dft", "energy_above_hull_meV_per_atom": 9, "band_gap_eV": 5.07, "band_gap_with_spin_orbit_eV": 5.04, "magnetic_order": "none"}, "notes_on_the_results": {"notes": ["At their nearest, the two edges' k-points lie 0.27 Å⁻¹ apart."], "on_the_method": {"known_error": "In our tests on 35 oxides of early transition metals to which it gave over 4 eV, HSE06's gap was always wider than the measured one, mostly an edge of absorption, by 1.0 eV on average."}}, "run_times": {"this_property": ["HSE06 single point with band energies, 2 runs (68 atoms, 4 k-points, bands at 1 k-point): 42 to 50 s each on 32 vCPUs (AMD EPYC).", "HSE06+SOC single point with band energies (68 atoms, 4 k-points, bands at 1 k-point): 15 min on 16 vCPUs (Intel Xeon).", "Together these used 4.7 vCPU-hours."]}}